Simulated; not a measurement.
{"formula": "Li3VO4·6H2O", "space_group": "R3", "property": "a calculation that gave no result", "of": {"calculation": "a switching path"}, "method": {"name": "a switching path, for the crystal as relaxed in r²SCAN", "program": "The DFT code for the ground state"}, "notes": ["The remaining notes are on the crystal's structure and ground state.", "In a chromate or an alkali metal's vanadate, the gap in r²SCAN can be too wide, as four were by 15 to 23% in our tests."], "structure": {"cell": {"a": 9.581, "c": 8.663}, "sites": [["Li", "9b", 0.0385, 0.8146, 0], ["V", "3a", 0, 0, 0.564], ["O", "3a", 0, 0, 0.3662], ["O", "9b", 0.0102, 0.7609, 0.2242], ["O", "9b", 0.1646, 0.4624, 0.6022], ["O", "9b", 0.1822, 0.0344, 0.6323], ["H", "9b", 0.0017, 0.8491, 0.2767], ["H", "9b", 0.0854, 0.3462, 0.618], ["H", "9b", 0.1191, 0.781, 0.2553], ["H", "9b", 0.1726, 0.4724, 0.4873]], "relaxed_in": "r²SCAN", "starting_structure": "a calculated one from the Materials Project"}, "ground_state": {"method": "r²SCAN", "program": "dft", "energy_above_hull_meV_per_atom": 5, "magnetic_order": "none"}, "notes_on_the_results": {"notes": ["The polarisation would be the change from a reference, a non-polar structure halfway to the reversed crystal, and each one that DFT was given couldn't be relaxed, or changed too far as it relaxed. The search found only far references, which take a large shear, or a shift of over 1.2 Å for some atom or 0.56 Å as a root mean square. A real crystal may well not switch by so long a route. Of six far references that were found, DFT was given only the one that a learned potential, PET-OMat, chose after relaxing each itself. No value here is the potential's."]}, "run_times": {"this_calculation": ["The learned potential PET-OMat, screening of polarisation-switching paths (26 atoms, 6 paths): 2.8 min on 4 vCPUs (AMD EPYC).", "r²SCAN relaxation, 3 runs (26 atoms): from 9 s (60 k-points, 2 steps) to 40 s (48 k-points, 23 steps) on 16 vCPUs (Intel Xeon), summing to 73 s.", "Together these used 31 vCPU-minutes."]}}